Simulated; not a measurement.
{"property": "migration barrier of a dopant or an impurity", "host": "Y3Al5O12", "host_structure": "garnet", "guest": "Si", "defect": "interstitial Si", "charge": 2, "unpaired_electrons": 0, "choice_of_charge": "A rough first look in r²SCAN tried the charges +4, +2 and 0. This one was taken as the lowest of those over part of the gap. It needn't be the stable one at a given Fermi level.", "definition": "The highest point of the lowest path that was found on which the guest can travel without end in at least one direction, counted from the defect's lowest form (a form is a relaxed local minimum), at a fixed charge and spin. As for diffusion in equilibrium, the path needn't pass through that form, though a guest that starts there has to get out of it first. The guest may take a host atom's site while that atom stays beside it (within 3.3 Å for the lowest form, unless the path has a lower one, and about 4.7 Å on the way, or 0.3 Å more in the larger cell). It leaves out the energy to form the defect, and any trapping at others.", "method": "Plane-wave PAW DFT in our DFT code, on the host's r²SCAN lattice, with the supercell fixed and all atoms free. Forms were relaxed from many starts and joined by climbing-image elastic bands, in r²SCAN at 420 eV, in 80 sites with one mean-value k-point. The search then went on from its low forms and hops in 320 sites with the Γ point. In all it took 171 relaxations and 135 bands in r²SCAN. r²SCAN's barrier is from single points on the deciding structures, at 520 eV with one mean-value k-point. HSE06's adds to each of those the change from r²SCAN to HSE06 in the 80-site cell, where both relaxed the forms and the bands. HSE06 had no search of its own. The barrier has no spin polarisation. Single points at 420 eV, with the searches' k-points, then tested the lowest form and the highest saddle against r²SCAN's triplet and, if that lay under 2.5 eV above, against a start with opposite spins. Warnings about magnetism can come from those. A charged cell has a uniform background, and no correction, which would nearly cancel in a barrier. There is no zero-point, thermal, spin–orbit or added dispersion term.", "known_errors": "Against measured barriers of interstitials, r²SCAN missed 13 in covalent semiconductors, mostly silicon, by 0.11 eV on average (at worst 0.75 too low); 5 of H, Li and He in TiO₂, SnO₂ and In₂O₃ by 0.42 eV on average (at worst 1.15 too low); and 10 loosely measured ones, most in nitrides, by 0.43 eV on average (at worst 1.15 too low). HSE06 did about as well. None was of a halogen or in HfO₂, ZrO₂ or Al₂O₃, and a measured barrier can include trapping or be along a harder direction. The search can miss a lower form or path. A second one, with other random starts and twice the effort, moved 3 of 97 barriers by over 0.1 eV. VASP, on the same structures, came within 0.02 eV of 18 r²SCAN barriers of closed-shell defects in hosts with a gap, on average, and 0.11 at worst.", "doubts": ["Some of these results are doubtful; see the notes after them."], "migration_barrier_eV": {"r2SCAN": 1.29, "HSE06": 1.33}, "r2SCAN_barrier_is_for_travel": "in all three dimensions", "directions": {"about": "These are r²SCAN's as relaxed, and those by extent count from form A. Directions and planes are in the conventional cell, and stand for their equivalents, which together may span more dimensions than one path does. All but the lowest had a lighter search, and so are upper bounds.", "r2SCAN_barriers_by_extent_of_travel_eV": {"in all three dimensions": 1.29}}, "path": {"about": "Structures and energies here are r²SCAN's as relaxed, before the final single points, and energies count from form A. A letter stands for all of a form's copies by symmetry, and a hop may be taken either way. Up to five of the lowest forms are listed, with those on the path. Other atoms than those named may lie well off their sites.", "forms": {"A": {"r2SCAN_energy_eV": 0.0, "is": "Si 0.8 Å from a site of Al, with a displaced Al atom 2.2 Å from it. Nearest to the guest are 3 O at 1.67 to 1.68 Å."}, "B": {"r2SCAN_energy_eV": 0.33, "is": "Si between the sites, with a displaced Al atom 2.5 Å from it. Nearest to the guest are 3 O at 1.64 to 1.76 Å."}, "C": {"r2SCAN_energy_eV": 0.64, "is": "Si between the sites. Nearest to the guest are 3 O at 1.67 to 1.79 Å."}, "D": {"r2SCAN_energy_eV": 0.66, "is": "Si between the sites. Nearest to the guest are 3 O at 1.63 to 1.83 Å."}, "E": {"r2SCAN_energy_eV": 0.66, "is": "Si between the sites. Nearest to the guest are 3 O at 1.66 to 1.76 Å."}, "F": {"r2SCAN_energy_eV": 0.79, "is": "Si between the sites. Nearest to the guest are 4 O at 1.74 to 1.83 Å."}, "G": {"r2SCAN_energy_eV": 0.88, "is": "Si between the sites. Nearest to the guest are 3 O at 1.68 to 1.76 Å."}, "H": {"r2SCAN_energy_eV": 1.07, "is": "Si between the sites, with a displaced Al atom 2.7 Å from it. Nearest to the guest are 3 O at 1.66 to 1.81 Å."}}, "hops": [{"hop": 1, "between": ["A", "A"], "largest_moves": "Al by 1.6 Å and Si by 0.9 Å", "r2SCAN_energies_along_it_eV": [0.0, 0.3, 0.99, 1.16, 0.87, 0.57, 0.0]}, {"hop": 2, "between": ["A", "F"], "largest_moves": "Si by 0.7 Å, Al by 0.7 Å and O by 0.7 Å", "r2SCAN_energies_along_it_eV": [0.0, 0.15, 0.48, 0.86, 0.79]}, {"hop": 3, "between": ["H", "F"], "largest_moves": "Al by 1.0 Å and Si by 0.8 Å", "r2SCAN_energies_along_it_eV": [1.07, 1.12, 1.13, 0.95, 0.79]}, {"hop": 4, "between": ["B", "H"], "largest_moves": "Si by 1.1 Å", "r2SCAN_energies_along_it_eV": [0.33, 0.61, 1.01, 1.29, 1.07], "is_the_highest": true}, {"hop": 5, "between": ["B", "C"], "largest_moves": "Si by 1.1 Å and Al by 0.9 Å", "r2SCAN_energies_along_it_eV": [0.33, 1.04, 0.85, 0.73, 0.64]}, {"hop": 6, "between": ["E", "C"], "largest_moves": "Al by 0.5 Å, O by 0.4 Å and O by 0.4 Å", "r2SCAN_energies_along_it_eV": [0.66, 0.72, 0.78, 0.71, 0.64]}, {"hop": 7, "between": ["E", "G"], "largest_moves": "Si by 1.1 Å", "r2SCAN_energies_along_it_eV": [0.66, 0.75, 0.78, 1.15, 0.88]}, {"hop": 8, "between": ["G", "G"], "largest_moves": "Si by 0.8 Å", "r2SCAN_energies_along_it_eV": [0.88, 1.07, 1.21, 1.07, 0.88]}], "a_sequence_of_hops_that_repeats": [1, 2, 3, 4, 5, 6, 7, 8, 7, 6, 5, 4, 3, 2], "at_the_highest_saddle": "Nearest to the guest are 2 O at 1.64 to 1.70 Å."}, "r2SCAN_as_relaxed_by_sites_in_the_supercell_eV": {"80": 1.23, "320": 1.29, "80, for the larger cell's form and saddle": 1.19}, "structures": {"about": "The cells are the host's r²SCAN ones. The atoms are those within 4.5 Å of the guest, in Å from it, as r²SCAN relaxed them. The saddle needn't lie beside the lowest form.", "space_group": "Ia-3d (230)", "conventional_cell_ang": [[12.009, 0.0, 0.0], [0.0, 12.009, 0.0], [0.0, 0.0, 12.009]], "supercell_ang": [[12.009, 12.009, 0.0], [12.009, -12.009, 0.0], [-12.009, 0.0, -12.009]], "lowest_form": ["Si 0.00 0.00 0.00", "O -1.52 0.11 -0.69", "O 0.78 -1.40 -0.45", "O -0.11 -0.19 1.67", "Al 1.27 1.74 -0.57", "O -0.14 2.74 0.06", "O 2.53 1.09 0.60", "O 0.77 1.55 -2.28", "Al -2.82 -0.97 -0.11", "Y 0.42 -2.65 1.41", "Al 0.27 -2.55 -1.70", "O -2.07 -2.06 1.05", "Al -1.17 0.61 2.88", "O -0.87 -1.78 -2.79", "Y -2.70 2.16 -0.19", "Y 1.90 0.61 2.87", "Y -1.13 0.69 -3.28", "O -2.23 1.84 2.17", "Y 3.50 -0.88 -0.11", "O -0.30 -3.72 -0.54", "Al 1.89 0.67 -3.31", "O 2.94 -0.54 -2.53", "O -3.90 0.28 0.45", "O 1.59 -1.79 3.20", "O 2.77 -2.75 1.04", "Al 0.41 3.85 1.32", "O -3.30 -2.05 -1.38", "O 2.60 3.04 -1.14", "O 0.02 1.23 4.00", "O -2.31 -0.59 3.45", "O 1.60 3.09 2.40", "Al 3.74 2.18 -0.06", "O -2.99 1.84 -2.55", "Y 0.13 3.98 -1.78", "O 1.55 -3.00 -2.80", "O 3.76 -0.62 2.26", "O -0.85 -3.01 3.22", "O 0.73 -0.01 -4.43"], "highest_saddle": ["Si 0.00 0.00 0.00", "O -0.51 -1.53 0.30", "O 1.61 0.34 0.40", "O -1.28 0.42 -1.78", "O 0.93 -0.63 -2.09", "O 0.06 0.71 2.43", "Al 0.57 1.20 -2.24", "Al 1.55 -0.14 2.10", "Al -2.36 1.11 -0.47", "Y 0.51 2.58 1.04", "O -2.95 -0.15 0.65", "O -1.86 2.35 0.70", "Y -0.92 -2.07 -2.09", "O 0.23 2.80 -1.40", "O 1.95 -1.79 1.92", "Al -2.42 -1.94 1.04", "Al 2.14 -1.94 -1.83", "O 0.99 -3.18 -1.35", "Y 0.65 -3.43 1.07", "O 3.33 -1.40 -0.65", "O 2.37 1.63 -2.27", "Y -2.41 1.07 2.55", "O -1.97 -1.33 2.81", "O -2.72 -2.54 -0.76", "Y 3.72 1.05 -0.44", "O 3.09 2.29 1.43", "O 0.02 1.39 -3.90", "O -3.61 1.69 -1.58", "O 2.47 0.46 3.49", "O -1.75 -3.68 1.40", "Al 0.51 1.16 4.20", "Al 3.72 -2.03 1.11", "Y -2.50 1.03 -3.51", "O -2.79 -1.38 -3.22"]}, "notes_on_the_results": {"doubts": ["1 of the search's elastic bands or relaxations gave no result, which could hide a lower path.", "In r²SCAN a form with the displaced host atom further from the guest, or the host further rearranged, lies up to 0.4 eV below the lowest compact form. It isn't the zero here, so the barrier may be too low by that much, or the defect may break up before it travels."]}, "warnings_in_any_run_including_those_set_aside": {"cutoff_below_recommended": "The cutoff of 420 eV is below the recommended 500 eV.", "changed_orbitals": "An atom's p, d or f electrons moved to other orbitals or atoms between two SCF runs.", "neb_end_point": "The last end point is at least 0.851 eV higher than another geometry on the same side of the energy maximum, so the barrier from this end point is underestimated.", "lost_moment": "An atom or the cell lost its initial magnetic moment."}, "run_times": ["a first look at one charge, with several r²SCAN relaxations side by side, in our DFT code (81 atoms): 246 s on 16 vCPUs (AMD EPYC).", "a stretch of the search, which is many r²SCAN relaxations and elastic bands, in our DFT code, 5 runs (81 to 321 atoms): 1,191 to 6,595 s each on 16 vCPUs (AMD EPYC).", "r²SCAN single point, in our DFT code, 2 runs (81 atoms): 9 to 12 s each on 16 vCPUs (AMD EPYC).", "r²SCAN single point, at the higher cutoff and on the finer mesh, in our DFT code, 5 runs (321 atoms): 57 to 100 s each on 16 vCPUs (AMD EPYC).", "relaxations in r²SCAN and then in HSE06, in our DFT code (81 atoms): 34 s on 16 vCPUs (AMD EPYC).", "elastic bands in r²SCAN and then in HSE06, with their ends' relaxations, in our DFT code, 4 runs (81 atoms): 266 to 930 s each on 16 vCPUs (AMD EPYC, Intel Xeon).", "HSE06 single point, in our DFT code (81 atoms): 39 s on 16 vCPUs (AMD EPYC).", "r²SCAN single points that test a closed shell against spin-polarised states, in our DFT code (321 atoms): 275 s on 16 vCPUs (AMD EPYC).", "r²SCAN and HSE06 single points that test a closed shell against spin-polarised states, in our DFT code, 2 runs (81 atoms): 126 to 129 s each on 16 vCPUs (AMD EPYC)."]}